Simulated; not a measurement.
{"series": "Cr through openings in monolayer GaSe", "what_changes": "the opening", "about": "These values are gathered from the members' own records, and the series may have further members that aren't given here. A pair of members is compared in the methods that have both. The methods disagree on it if two put it in opposite orders, each by more than any stated margin, and it's otherwise too close to tell if one is within that margin. Signs are counted likewise. A percentage is null where the mean size is within the margin. Agreement between methods doesn't show that they're right.", "quantities": [{"quantity": "the barrier for one neutral atom to pass through, from where it lands on the upper face (0 where it falls into the opening; a low one can hide a deep trap, as it leaves out the energy to get away), in eV", "methods_and_checks": ["Plane-wave PAW DFT in our DFT code, on a neutral, free-standing sheet. r²SCAN+rVV10 (in TaS₂ and NbS₂, rev-vdW-DF2) relaxed the minima and paths, which the learned potential PET-MAD-S 1.6 proposed, and the other functionals are single points at its structures. The barriers are unchecked, as we found no measured one for a metal's passage through a known opening. Against related measurements, mostly on supported sheets or bulk crystals, r²SCAN+rVV10 missed two of our marks. Taking a top under the free atom's energy plus 0.3 eV as passable, it gave 4 of 5 reported outcomes (3 of them inferred with DFT's help), but not the only one that was blocked, Au at bilayer silica. For K on graphene it gave a binding 46% (0.46 eV) stronger, and a height just over 7% lower, than those on graphite, against marks of 25% and 7%. It met our marks on 6 bond lengths in graphene's holes (1.2% off on average; 4 are EXAFS fits of N-doped carbon powders) and on adatoms' sites and magnetism (5 of 6 right, but not Co's site). The search can miss a lower path or minimum. A second one, with other random starts and twice the effort, moved 5 of 58 random cases' barriers by over 0.1 eV: one down by 0.4 eV (53%), and four up by 8 to 14%. Another learned potential led DFT to a barrier over 0.1 eV lower in 2 of 27 (by 4 to 5%), and to such a deeper minimum in 1 of 28 (by 7% of its binding). Cells about twice as large moved 10 barriers by 0.05 eV on average (1.5% of their mean, but 45% of the smallest), and their binding energies by up to 7%, though the cases that depend most on the k-mesh weren't among them. In 4 cases VASP, on the same structures, differed by up to 0.02 eV in the barrier (at most 8%) and up to 0.13 eV in the binding energy (29% of that one)."], "members": [{"member": "no defect", "note": "A trap lies on the path, out of which the atom has to climb about 1.0 eV in r²SCAN+rVV10, more than the barrier from above.", "r²SCAN+rVV10": 0.66, "HSE06+rVV10": 0.75, "rev-vdW-DF2": 0.52, "RPBE": 0.65}, {"member": "one Se vacancy in the upper face", "note": "A trap lies on the path, out of which the atom has to climb about 2.1 eV in r²SCAN+rVV10, more than the barrier from above. On the way from below the atom meets a trap, out of which it has to climb about 1.5 eV in r²SCAN+rVV10, more than the barrier from that side. The highest hop stays outside the sheet, on one face, so the crossing itself is easier than the barrier. In r²SCAN+rVV10 the opening holds the atom 2.2 eV more tightly than the perfect sheet does, so getting away costs more than passing.", "r²SCAN+rVV10": 1.37, "HSE06+rVV10": 1.25, "rev-vdW-DF2": 1.18, "RPBE": 1.2}], "agreement": {"margin": 0.1, "all methods": {"on_each_member's_sign": {"agree": 2, "disagree": 0}, "on_each_pair's_order": {"agree": 1, "disagree": 0}}, "HSE06+rVV10 against r²SCAN+rVV10": {"on_each_member's_sign": {"agree": 2, "disagree": 0}, "on_each_pair's_order": {"agree": 1, "disagree": 0}, "mean_difference": -0.015, "mean_absolute_difference_as_percent_of_the_mean_size": 10.3, "mean_absolute_difference_in_changes_between_members_as_percent_of_their_mean_size": 29.6}, "rev-vdW-DF2 against r²SCAN+rVV10": {"on_each_member's_sign": {"agree": 2, "disagree": 0}, "on_each_pair's_order": {"agree": 1, "disagree": 0}, "mean_difference": -0.165, "mean_absolute_difference_as_percent_of_the_mean_size": 16.3, "mean_absolute_difference_in_changes_between_members_as_percent_of_their_mean_size": 7.0}, "RPBE against r²SCAN+rVV10": {"on_each_member's_sign": {"agree": 2, "disagree": 0}, "on_each_pair's_order": {"agree": 1, "disagree": 0}, "mean_difference": -0.09, "mean_absolute_difference_as_percent_of_the_mean_size": 8.9, "mean_absolute_difference_in_changes_between_members_as_percent_of_their_mean_size": 22.5}}}, {"quantity": "the atom's binding energy in the deepest minimum that was found at the opening with the sheet's atoms in their places, from the free atom (positive where it binds), in eV", "methods_and_checks": ["Plane-wave PAW DFT in our DFT code, on a neutral, free-standing sheet. r²SCAN+rVV10 (in TaS₂ and NbS₂, rev-vdW-DF2) relaxed the minima and paths, which the learned potential PET-MAD-S 1.6 proposed, and the other functionals are single points at its structures. The barriers are unchecked, as we found no measured one for a metal's passage through a known opening. Against related measurements, mostly on supported sheets or bulk crystals, r²SCAN+rVV10 missed two of our marks. Taking a top under the free atom's energy plus 0.3 eV as passable, it gave 4 of 5 reported outcomes (3 of them inferred with DFT's help), but not the only one that was blocked, Au at bilayer silica. For K on graphene it gave a binding 46% (0.46 eV) stronger, and a height just over 7% lower, than those on graphite, against marks of 25% and 7%. It met our marks on 6 bond lengths in graphene's holes (1.2% off on average; 4 are EXAFS fits of N-doped carbon powders) and on adatoms' sites and magnetism (5 of 6 right, but not Co's site). The search can miss a lower path or minimum. A second one, with other random starts and twice the effort, moved 5 of 58 random cases' barriers by over 0.1 eV: one down by 0.4 eV (53%), and four up by 8 to 14%. Another learned potential led DFT to a barrier over 0.1 eV lower in 2 of 27 (by 4 to 5%), and to such a deeper minimum in 1 of 28 (by 7% of its binding). Cells about twice as large moved 10 barriers by 0.05 eV on average (1.5% of their mean, but 45% of the smallest), and their binding energies by up to 7%, though the cases that depend most on the k-mesh weren't among them. In 4 cases VASP, on the same structures, differed by up to 0.02 eV in the barrier (at most 8%) and up to 0.13 eV in the binding energy (29% of that one)."], "members": [{"member": "no defect", "r²SCAN+rVV10": 1.25, "HSE06+rVV10": 0.94, "rev-vdW-DF2": 1.6, "RPBE": 0.99}, {"member": "one Se vacancy in the upper face", "r²SCAN+rVV10": 3.12, "HSE06+rVV10": 2.53, "rev-vdW-DF2": 3.55, "RPBE": 2.87}], "agreement": {"margin": 0.1, "all methods": {"on_each_member's_sign": {"agree": 2, "disagree": 0}, "on_each_pair's_order": {"agree": 1, "disagree": 0}}, "HSE06+rVV10 against r²SCAN+rVV10": {"on_each_member's_sign": {"agree": 2, "disagree": 0}, "on_each_pair's_order": {"agree": 1, "disagree": 0}, "mean_difference": -0.45, "mean_absolute_difference_as_percent_of_the_mean_size": 20.6, "mean_absolute_difference_in_changes_between_members_as_percent_of_their_mean_size": 15.0}, "rev-vdW-DF2 against r²SCAN+rVV10": {"on_each_member's_sign": {"agree": 2, "disagree": 0}, "on_each_pair's_order": {"agree": 1, "disagree": 0}, "mean_difference": 0.39, "mean_absolute_difference_as_percent_of_the_mean_size": 17.8, "mean_absolute_difference_in_changes_between_members_as_percent_of_their_mean_size": 4.3}, "RPBE against r²SCAN+rVV10": {"on_each_member's_sign": {"agree": 2, "disagree": 0}, "on_each_pair's_order": {"agree": 1, "disagree": 0}, "mean_difference": -0.255, "mean_absolute_difference_as_percent_of_the_mean_size": 11.7, "mean_absolute_difference_in_changes_between_members_as_percent_of_their_mean_size": 0.5}}}]}